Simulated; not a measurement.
{"formula": "Rh2NiSb", "space_group": "Pmmn", "property": "magnetic ground state among collinear orders", "method": {"name": "r²SCAN", "program": "dft", "known_error": "On metals of V to Ni other than oxides and halides in our tests, it told rightly whether a magnet has a net moment or is an antiferromagnet in 82 of 96, made strong magnets' net moments 14% too large on average, and gave moments to 13 of 22 that have no magnetic order. Its competing phases and elements may have used any of our builds. Put on one zero, their energies agreed within 0.13 meV per atom in nine of ten, but about one magnetic run in fifty ended in another state."}, "notes": ["The moments are spins alone, and a site's is that within a sphere whose radius is about 0.4 of its atom's shortest bond.", "The values with spin–orbit coupling rest on a further run, with no atom moved and the spins started along c. All the others leave it out.", "Moments that are too large can reverse the polarisation's sign, as they do in iron.", "In our tests r²SCAN made most magnetic metals' net moments too large, a few by over half. A weak moment can be several times too large, and even a large one may not be real."], "caution": "Some of these results are doubtful; see the notes after them.", "values": {"magnetic_order": "ferromagnetic", "kind_of_order_is_decided_in_this_method": false, "net_moment_μB_per_formula_unit": 0.91, "magnetisation_T": 0.18, "site_moments_μB": {"Rh": 0.17, "Ni": 0.66}, "spin_polarisation_at_fermi_level_percent": -38, "with_spin_orbit": {"sizes_of_spin_moments_μB": {"Rh": 0.16, "Ni": 0.65}, "net_spin_moment_μB_per_formula_unit": 0.9}, "without_it_on_the_same_k_points": {"sizes_of_spin_moments_μB": {"Rh": 0.17, "Ni": 0.66}, "net_spin_moment_μB_per_formula_unit": 0.91}, "list_of_orders": [{"order": "spins opposed in all of the Ni–Ni pairs at 4.11 Å, none at 4.46 Å and all at 4.57 Å", "energy_meV_per_magnetic_atom": -0.5}, {"order": "parallel spins", "energy_meV_per_magnetic_atom": 0}, {"order": "spins opposed in all of the Ni–Ni pairs at 4.11 Å, all at 4.46 Å and none at 4.57 Å", "energy_meV_per_magnetic_atom": 6.1}, {"order": "spins opposed in none of the Ni–Ni pairs at 4.11 Å, all at 4.46 Å and all at 4.57 Å", "energy_meV_per_magnetic_atom": 8.3}]}, "structure": {"origin_choice": 2, "cell": {"a": 4.425, "b": 5.716, "c": 4.565}, "sites": [["Rh", "4e", 0.25, 0.5035, 0.2049], ["Ni", "2a", 0.25, 0.25, 0.7138], ["Sb", "2b", 0.25, 0.75, 0.7035]], "relaxed_in": "r²SCAN", "starting_structure": "a calculated one from the Alexandria database"}, "ground_state": {"method": "r²SCAN", "program": "dft", "energy_above_hull_meV_per_atom": 53}, "notes_on_the_results": {"notes": ["By their coarse meshes of k-points, the list's energies can be several meV off.", "The polarisation is averaged over about 0.1 eV, and is negative since it favours the minority spin.", "Another structure of this formula, one from Alexandria in space group I4/mmm, lies 29 meV per atom below the crystal.", "The magnetic order is undecided, since the lowest states are too close to rank with confidence. One of them has opposed spins and no net moment, and the values are for another.", "This is the lowest state found from 11 collinear starts. The list's distances and energies, per Ni, are from rougher runs with fewer k-points, on the structure relaxed from parallel spins. With the two compared states relaxed and with the full k-points, the best other state lies 1.4 meV per Ni higher. The list leaves out further states, from +12.6 up."]}}